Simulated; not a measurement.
{"material": "amorphous Hf₈₀Zr₂₀ oxynitride with 50% N", "nominal_atomic_percent": {"Hf": 30.77, "N": 30.77, "O": 30.77, "Zr": 7.69}, "how_its_cells_were_made": "The learned potential PET-MAD-S 1.6 cooled 6 melts of about 104 atoms (starting temperature 4100 to 4500 K) at 97 to 290 K/ps, with its pressure corrected to DFT's, to 45% of their starting temperature, and then to 300 K in a few ps. VASP, in r²SCAN+rVV10 without spin, then relaxed each glass's atoms and volume at 0 K. Springs kept the hot anions from pairing. So fast a quench leaves more disorder than a real glass has, and the composition may really crystallise or unmix.", "cell": "Number 3 of 6. One cell's values scatter about the glass's.", "atoms_in_the_cell": {"Hf": 32, "N": 32, "O": 32, "Zr": 8}, "structure": {"method": "A learned potential's quench, last relaxed in r²SCAN+rVV10 by our DFT code.", "cubic_cell_side_angstrom": 11.095, "positions_angstrom": {"Hf": [[8.35, 4.1, 9.39], [5.54, 3.97, 7.54], [10.08, 9.2, 10.43], [2.37, 8.07, 4.27], [2.3, 0.77, 9.12], [8.45, 2.56, 1.44], [11.05, 2.73, 3.73], [8.65, 0.81, 8.92], [10.74, 4.7, 1.37], [5.48, 1.92, 9.77], [10.24, 3.53, 6.97], [0.12, 0.38, 1.47], [7.48, 7.29, 10.78], [5.45, 7.84, 7.2], [7.84, 6.23, 6.05], [2.01, 5.81, 6.55], [2.9, 0.75, 3.94], [5.89, 0.31, 3.27], [4.74, 5.15, 4.87], [7.12, 8.18, 3.99], [2.85, 4.06, 10.1], [5.22, 9.74, 9.53], [7.84, 3.06, 4.65], [2.62, 5.59, 2.47], [0.55, 9.26, 7.73], [7.53, 10.8, 0.56], [2.53, 2.82, 6.71], [3.58, 0.43, 0.8], [1.71, 8.32, 0.56], [4.87, 3.28, 1.54], [8.26, 9.17, 7.48], [7.8, 5.54, 2.74]], "N": [[4.12, 0.3, 9.77], [1.85, 2.69, 8.67], [7.28, 1.05, 4.73], [3.66, 4.47, 6.6], [5.49, 10.58, 1.19], [6.84, 0.1, 9.74], [9.76, 2.21, 5.38], [6.1, 5.89, 7.08], [9.23, 3.79, 0.04], [7.03, 2.63, 8.38], [0.78, 4.36, 10.72], [1.09, 7.76, 6.27], [6.52, 6.11, 4.32], [8.44, 8.98, 0.72], [1.9, 10.69, 7.5], [0.83, 8.3, 9.69], [1.16, 0.67, 10.75], [4.57, 0.41, 5.13], [5.57, 10.16, 7.36], [9.34, 0.71, 11.06], [3.72, 2.41, 0.04], [10.88, 2.44, 1.61], [8.95, 6.81, 4.07], [7.11, 8.36, 5.94], [0.89, 4.2, 6.24], [9.87, 2.42, 8.64], [0.08, 9.34, 1.17], [2.83, 6.08, 4.56], [3.06, 7.68, 2.28], [9.84, 10.09, 8.64], [9.23, 3.81, 3.12], [4.38, 1.54, 2.57]], "O": [[0.86, 6.49, 0.95], [8.53, 4.35, 6.16], [2.42, 10.05, 4.69], [5.6, 9.33, 3.41], [9.46, 7.31, 10.0], [7.67, 0.81, 2.26], [10.2, 9.79, 6.07], [9.26, 6.27, 1.44], [3.6, 4.95, 0.78], [7.18, 5.48, 10.14], [2.07, 0.15, 2.18], [0.98, 4.46, 2.91], [7.03, 8.27, 8.81], [1.83, 2.13, 4.81], [1.93, 5.73, 8.67], [8.13, 0.11, 6.98], [3.99, 8.51, 8.39], [4.73, 4.02, 9.33], [5.97, 3.46, 5.47], [3.37, 9.41, 0.25], [4.08, 8.16, 5.71], [5.59, 8.09, 10.8], [0.43, 7.99, 3.54], [10.69, 0.61, 3.52], [6.83, 3.66, 2.6], [6.7, 7.11, 1.82], [9.88, 5.09, 8.45], [6.51, 2.54, 0.34], [4.16, 4.36, 3.15], [8.88, 9.37, 3.7], [4.46, 1.98, 7.5], [9.31, 7.42, 6.97]], "Zr": [[4.89, 8.55, 1.53], [11.06, 2.45, 10.36], [10.36, 7.97, 5.21], [0.2, 6.14, 9.64], [6.08, 0.88, 6.56], [9.24, 0.24, 4.97], [9.79, 8.13, 2.24], [3.64, 10.03, 6.48]]}}, "density": {"method": "The volume that VASP's r²SCAN+rVV10 gave after the learned potential's quench.", "known_error": "It was 4% from the measured density (root mean square) in 45 oxide glasses and dense films.", "g_per_cm3": 9.0}, "thermal_conductivity": {"method": "Calculated by the harmonic theory of Allen and Feldman, in r²SCAN+rVV10 without spin, by our plane-wave PAW DFT code. That relaxed the cell's atoms again at its volume, to 0.003 eV/Å, and found its force constants by perturbation theory, at 500 eV and Γ. They were interpolated to 4×4×4 wavevectors, with the long-ranged forces of the Born charges. A mode's diffusivity sums its couplings to the others by the heat flux, and we gave that sum's delta function a Gaussian's standard deviation of 1.1 meV, which is four spacings of the lower half of the modes. The modes have Bose–Einstein statistics, and the structure is frozen at every temperature. Anharmonicity, the long free paths of sound waves, any electrons' heat and a film's interfaces are left out.", "known_error": "It usually reads low, and it failed its check on films. For about 55 bulk oxide glasses at room temperature, it gave a median 0.8 of the measured value, and 0.65 to 1.1 for eight in ten. About a quarter of those were measured as diffusivities, which we multiplied by our own heat capacities. For 19 oxide and nitride films the median was 0.8 too, but that range was 0.5 to 1.6, and it predicted the changes between one laboratory's films no better than assuming none. In–Zn and In–Ga–Zn oxides read 0.45 to 0.75, and no oxide of Hf or Zr could be checked. Other temperatures are nearly unchecked, and the cold values can be much lower still, as Si₃N₄'s was at 100 K.", "at_300_k_w_per_m_k": 0.783, "along_x_y_and_z_at_300_k_w_per_m_k": [0.768, 0.747, 0.835], "by_temperature_w_per_m_k": {"100 K": 0.397, "150 K": 0.536, "200 K": 0.644, "250 K": 0.724, "300 K": 0.783, "400 K": 0.858, "500 K": 0.9, "600 K": 0.925}}, "dielectric_response": {"method": "Perturbation theory in r²SCAN+rVV10 by our DFT code, on a shifted 2×2×2 mesh, with the ions' part from the harmonic modes at Γ. One soft mode can dominate that part in a cell.", "known_error": "These weren't themselves checked against measurements. In 356 oxide cells both constants were a median 2% above those of a method in VASP, whose static constant erred by about 25% against measured oxides. That one was 1.6 to 1.8 times too high for five of nine films with much La or Zr, and only 0.4 to 0.6 of the four highest measured constants, those of Nb₂O₅, SrTa₂O₆, LaLuO₃ and a bismuth borate.", "electronic_dielectric_constant": 6.02, "static_dielectric_constant": 27.0, "mean_born_charges_e": {"Hf": 4.79, "N": -3.33, "O": -2.68, "Zr": 4.91}}, "notes_on_the_results": {"remarks": ["3 of the 6 melts showed Bragg peaks at first, and ended amorphous only when cooled again, faster."]}, "run_times": ["r²SCAN+rVV10 relaxation, perturbation theory with a field and Allen–Feldman sums in our DFT code (104 atoms): 1,157 s on 16 vCPUs (AMD EPYC)."]}